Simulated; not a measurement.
{"film": "amorphous In–Ga–Zn oxide (In:Ga:Zn = 3:1:1)", "defect": "one added H", "method": "Plane-wave PAW DFT in VASP 6.6.1, with the potentials In_d, Ga_d_GW, Zn, O and H, at 450 eV, in a periodic amorphous cell of about 72 metal atoms, made self-consistent at the one k-point (¼, ¼, ¼). Each run begins with a rough one in PBEsol, which in a charged cell gives a BRMIX warning, as it starts from neutral atoms. Every run is a single point at a structure that r²SCAN relaxed in our DFT code, in a cell that a learned potential had quenched. A defect's structure is a minimum from a search about one site. It needn't be the lowest there, nor its charge the stable one. The cell has one defect for about 100 O, and a uniform background cancels any charge. Its O are matched to the perfect film's by the least movement, which also names any vacant site, and a distance from the defect is from the nearest of that site and its H. r²SCAN and LAK are meta-GGAs, and HSE06 is a screened hybrid. A quadrupole coupling, as NMR sees it, is C_Q = eQV_zz/h, where V_zz is the largest principal value in size of the electric field gradient at the nucleus, with the atoms at rest and no spin. η is that tensor's asymmetry, from 0 to 1, and near 1 the sign of C_Q means little. Q is 2.85783 for ²H, −25.58 for ¹⁷O, 772 for ¹¹⁵In, 107 for ⁷¹Ga and 122 for ⁶⁷Zn, in mb (Pyykkö, Mol. Phys. 116, 1328, 2018), the last good to 8%. The cores are frozen, so their polarisation is left out. The atoms described are any H, any hydroxyl's O, the nearest metal to any H on metal and, where electrons are trapped, the nearby metal or pair of metals whose spheres gain most s electrons in r²SCAN. Beside an H, those must also match the metals that hold the electrons in our DFT code. If that leaves no O or no metal, the most changed one is added, which is that within 4 Å whose 1s level the defect moves most, up or down. In, Ga and Zn count as bonded to O within 2.65, 2.35 and 2.5 Å, and to H within 2.45, 2.2 and 2.25, and H to O within 1.3.", "film's_making": "The film is modelled by 8 cubic, periodic and stoichiometric cells of 168 atoms, with no surface and no hydrogen of their own. A learned potential cooled each from a melt, at 10 K/ps from 1,900 to 700 K, at no pressure. r²SCAN relaxed the cells to zero pressure, though a cube keeps a shear stress of about 1 GPa, and aged them: it put a vacancy (neutral, and +2) or a proton at each O, or a hydride beside each metal atom, relaxed, undid that and relaxed again, and kept any form that was over 0.04 eV lower with no O–O or metal–metal bond. A wider search can still find lower ones. A sputtered or ALD film isn't made so, and its structure may differ.", "known_errors": "Against PySCF's r²SCAN with all electrons in 11 small molecules, the gradients at In, Ga and Zn were on average 10 to 12% too small with the usual potentials, and 2 to 4% with semicore ones, which free the next s and p shells. With either they were about 4% too small at O, and 3% too large at H. In four cells of amorphous InGaZnO₄, semicore potentials raised In's by 10%, Ga's by 9% and Zn's by 4%. No value here is corrected for that. In five defects' cells with the usual potentials, a cutoff of 600 eV or four k-points moved an element's in r²SCAN by under 1% on average. No larger cell was tried, and no second code has repeated a film.", "lab_check": "Against seven measured couplings of Zn, Ga and O in crystalline oxides and hydroxides, r²SCAN's median miss was 20%, which misses our bar of 15%, LAK's 20% and HSE06's 18%. r²SCAN's were 20 to 26% too small at three Ga, 43% at the one Zn, and up to 17% too large at three O. With semicore potentials, which we tried afterwards, its median miss was 18%. We found none at In or H, or in a film.", "series": "Quadrupole couplings: added H atoms in amorphous In–Ga–Zn oxide (In:Ga:Zn = 3:1:1)", "cell": {"name": "cell 1, site 112", "atoms_with_no_defect": "In42 Ga14 Zn14 O98", "side_Å": 13.01, "film's_density_g/cm³": 6.27}, "charge": "+1", "hydrogen_is": "a hydroxyl", "atoms_within_4_Å_of_the_defect_or_described_below,_by_their_numbers_in_this_cell,_xyz_in_Å": "H 168: 0.00 0.00 0.00; O 82: -0.68 -0.33 -0.65; O 152: 1.48 0.53 0.43; In 9: 1.44 1.10 -1.64; In 30: -2.01 1.01 -1.62; Zn 61: 2.47 -1.32 0.20; In 18: -0.14 -1.76 -2.21; O 101: -0.20 2.44 -1.52; In 37: 1.41 -0.23 2.52; O 114: 1.43 -2.20 1.74; O 109: 1.37 -2.73 -0.95; O 122: -1.63 -2.35 1.50; O 112: -0.22 2.75 1.79; O 151: -0.61 0.07 3.29; O 130: -2.25 2.49 0.23; O 128: 1.52 -0.45 -2.98; Ga 52: -0.57 3.33 0.09; In 26: -0.02 -3.36 0.58; In 12: -2.05 1.74 2.26; O 89: -1.71 -0.62 -3.12; O 78: -3.64 -0.32 -0.65; O 125: -1.44 -3.25 -1.11; Ga 48: -1.84 -1.32 2.96; In 40: -3.10 -2.27 -0.03; In 22: 3.29 1.82 1.15; O 119: 3.56 -0.27 1.74", "nuclei": [{"nucleus": "²H of atom 168", "is": "a hydroxyl's H", "neighbours_(and_how_many_O_each_metal_has)": "nearest O at 0.992 and 1.63 Å; its O has In at 2.12 Å (7 O), In at 2.18 Å (6 O)", "C_Q_MHz": {"r²SCAN": 0.206, "LAK": 0.203, "HSE06": 0.207}, "η": {"r²SCAN": 0.01, "LAK": 0.01, "HSE06": 0.01}}, {"nucleus": "¹⁷O of atom 82", "is": "a hydroxyl's O", "neighbours_(and_how_many_O_each_metal_has)": "In at 2.12 Å (7 O), In at 2.18 Å (6 O); H at 0.992 Å", "from_the_defect_Å": 0.99, "in_the_perfect_film": "In at 2.06 Å (7 O), In at 2.09 Å (6 O), In at 2.15 Å (5 O)", "moved_from_there_Å": 0.31, "in_the_perfect_film_in_r²SCAN": {"C_Q_MHz": -3.02, "η": 0.57}, "C_Q_MHz": {"r²SCAN": -4.69, "LAK": -4.89, "HSE06": -4.75}, "η": {"r²SCAN": 0.89, "LAK": 0.79, "HSE06": 0.92}}, {"nucleus": "¹¹⁵In of atom 9", "is": "the most changed metal within 4 Å", "neighbours": "O at 2.05, 2.12, 2.13, 2.15 and 2.35 Å; nearest metal In at 3.10 Å", "from_the_defect_Å": 2.44, "in_the_perfect_film": "O at 2.05, 2.08, 2.14, 2.15 and 2.17 Å; nearest metal Zn at 3.08 Å", "moved_from_there_Å": 0.35, "in_the_perfect_film_in_r²SCAN": {"C_Q_MHz": 154, "η": 0.61}, "C_Q_MHz": {"r²SCAN": -187, "LAK": -187, "HSE06": -199}, "η": {"r²SCAN": 0.37, "LAK": 0.38, "HSE06": 0.36}}], "other_atoms_within_4_Å": {"columns": "the atom (and its neighbours), its distance from the defect in Å, C_Q in MHz in the perfect film in r²SCAN, the same here in r²SCAN, LAK and HSE06, and η here in r²SCAN", "rows": ["O 152 (In3Zn) 1.63 3.69 -3.09 -2.91 -3.31 0.94", "In 30 (7 O) 2.77 -340 -209 -206 -219 0.34", "Zn 61 (5 O) 2.81 27.4 25.3 26.0 25.5 0.75", "In 18 (6 O) 2.83 -302 172 170 179 0.69", "O 101 (In3Ga) 2.88 3.16 2.51 2.40 2.52 0.94", "In 37 (6 O) 2.89 171 164 162 173 0.70", "O 114 (In2GaZn) 3.15 2.36 2.62 2.42 2.80 0.86", "O 109 (In3Zn) 3.19 -2.05 -2.10 -1.99 -2.24 0.20", "O 122 (In2Ga) 3.23 5.30 5.35 4.83 5.63 0.56", "O 112 (In2Ga) 3.29 5.17 5.08 4.69 5.35 0.34", "O 151 (In3Ga) 3.34 -2.18 -2.14 -2.00 -2.20 0.83", "O 130 (In3Ga) 3.36 2.06 1.70 1.64 1.73 0.76", "O 128 (In2Zn2) 3.37 -3.11 -3.33 -3.22 -3.48 0.69", "Ga 52 (4 O) 3.38 22.2 23.1 23.1 24.0 0.38", "In 26 (5 O) 3.41 -89 -82 -82 -87 0.50", "In 12 (5 O) 3.51 220 247 245 260 0.59", "O 89 (In2GaZn) 3.62 1.09 1.24 -1.15 1.41 0.98", "O 78 (In4) 3.71 2.90 2.83 2.59 3.05 0.71", "O 125 (In3Ga) 3.72 -1.09 -1.11 -1.01 -1.20 0.26", "Ga 48 (4 O) 3.73 19.0 19.9 19.9 20.6 0.50", "In 40 (5 O) 3.84 164 168 165 179 0.32", "In 22 (6 O) 3.94 -301 -168 -166 -180 0.14", "O 119 (In3Zn) 3.98 2.07 2.37 2.25 2.52 0.89"]}, "run_times": ["r²SCAN ground state, with core levels and field gradients, in VASP, 2 runs (168 to 169 atoms): 529 to 929 s each on 16 vCPUs (AMD EPYC, Intel Xeon).", "LAK ground state, with core levels and field gradients, in VASP (169 atoms): 953 s on 16 vCPUs (AMD EPYC).", "HSE06 ground state, with core levels and field gradients, in VASP (169 atoms): 2,028 s on 16 vCPUs (AMD EPYC)."]}